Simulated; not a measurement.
{"formula": "RbTlOsF6", "space_group": "P312", "property": "relaxed structure and formation energy", "method": {"name": "r²SCAN", "program": "dft", "known_error": "On oxides and halides in our tests, it missed measured formation enthalpies by 0.07 eV per atom and volumes by 1% on average. Its competing phases and elements may have used any of our builds. Put on one zero, their energies agreed within 0.13 meV per atom in nine of ten, but about one magnetic run in fifty ended in another state."}, "notes": ["A learned potential took the relaxation's first steps, and DFT finished it. No distortion of lower symmetry was looked for, except any that an order of spins or orbitals brings, so the crystal may be unstable against one.", "The values with spin–orbit coupling rest on a further run, with no atom moved and the spins started along c. All the others leave it out.", "The hull is built from a list of measured and predicted phases of these elements, in the same method. Most of those were relaxed by a learned potential and then loosely by DFT, which in a few left the potential's cell as it was.", "In our tests the cohesive energies of 22 transition metals missed by 0.4 eV per atom on average, and a compound carries its elements' errors in proportion.", "Without spin–orbit coupling, which lowers free atoms of Tl, Pb, Bi and Po, the cohesive energy is too high.", "The formation energy is relative to bcc Rb, hcp Tl, hcp Os and F₂ molecules.", "Our list of phases has no other structure of this formula, so none was compared.", "Its gap is called direct or indirect in the zone of the magnetic cell, which is twice as large as the crystal's primitive cell and folds its bands.", "The magnetic orders were compared without spin–orbit coupling, which is strong on Os, and can change which is lowest.", "r²SCAN can choose the wrong magnetic order, or give one to a crystal that really has none."], "caution": "Some of these results are doubtful; see the notes after them.", "values": {"formation_energy_eV_per_atom": -2.193, "energy_above_hull_meV_per_atom": 78, "cohesive_energy_eV_per_atom": 4.0, "band_gap_eV": 0.72, "gap_is_direct": true, "least_direct_gap_eV": 0.72, "density_g_per_cm3": 5.29, "volume_Å3_per_atom": 20.7, "magnetic_order": "antiferromagnetic", "kind_of_order_is_decided_in_this_method": false, "net_moment_μB_per_formula_unit": 0.0, "formation_energy_with_spin_orbit_eV_per_atom": -2.183, "band_gap_with_spin_orbit_eV": 0.64, "dimensions_of_bonding": 3, "is_polar": false, "nearest_neighbours_Å": {"Os–F": 1.96, "Tl–F": 2.72, "Rb–F": 2.86}, "neighbours": {"Rb": "6 F at 2.86 Å", "Tl": "6 F at 2.72 Å", "Os": "6 F at 1.96 Å [OsF₆ octahedron, angles 86 to 92°]", "F": "1 Os at 1.96 Å, 1 Tl at 2.72 Å and 1 Rb at 2.86 Å"}, "shortest_distances_of_other_pairs_Å": {"Tl–Os": 3.75}, "lowest_mixture_of_other_formulas": [{"formula": "RbOsF6", "space_group": "R-3", "share_of_atoms": 0.593, "formation_energy_eV_per_atom": -2.415, "structure_is_by_analogy": true}, {"formula": "TlF", "space_group": "Pbcm", "share_of_atoms": 0.222, "formation_energy_eV_per_atom": -1.882, "structure_is_from": "the Materials Project"}, {"formula": "Rb2OsF6", "space_group": "P-3m1", "share_of_atoms": 0.167, "formation_energy_eV_per_atom": -2.527, "structure_is_by_analogy": true}, {"formula": "Os", "share_of_atoms": 0.018}], "energy_above_that_mixture_meV_per_atom": 78}, "structure": {"cell": {"a": 6.493, "c": 5.103}, "sites": [["Rb", "1a", 0, 0, 0], ["Tl", "1d", "1/3", "2/3", 0.5], ["Os", "1f", "2/3", "1/3", 0.5], ["F", "6l", 0.4131, 0.0846, 0.7114]], "relaxed_in": "r²SCAN", "before_relaxation": {"source": "a calculated one from the Alexandria database", "space_group": "P312", "cell": {"a": 6.557, "c": 5.191}, "sites": [["Rb", "1a", 0, 0, 0], ["Tl", "1d", "1/3", "2/3", 0.5], ["Os", "1f", "2/3", "1/3", 0.5], ["F", "6l", 0.4144, 0.0846, 0.7136]]}}, "notes_on_the_results": {"notes": ["The lowest orders that were compared lie within 1 meV per magnetic atom of each other, so in this method the crystal would order only below about 10 K, if at all, unless other pairs of spins couple more strongly.", "Through its 6 F, Tl shares edges with 3 Os. Through its 6 F, Os shares edges with 3 Tl. That count leaves out Rb.", "The magnetic order is undecided, since the lowest states are too close to rank with confidence.", "In its magnetic order, a distortion strains the crystal by up to 1.1% and shifts atoms by up to 0.07 Å, which is averaged out in the structure that is given. Before that averaging, Os has 6 F (2 at 1.94, 2 at 1.95 and 2 at 1.98 Å).", "Spin–orbit coupling changes the gap by at most a third, and on average narrows the direct gaps by under a third of the least one, so the bands are taken not to be inverted by it.", "Without a U, the gap in r²SCAN of a compound with moments on an open d shell can be several times too narrow."]}, "run_times": {"relaxation_and_ground_state": ["The learned potential PET-MAD, first guess at the structure, which DFT may not use (9 atoms): 8 s on 4 vCPUs (AMD EPYC).", "r²SCAN single point, 6 runs: from 8 s (9 atoms, 96 k-points, spin-polarised, light settings) to 22 s (18 atoms, 48 k-points, spin-polarised, light settings) on 4 vCPUs (Intel Xeon), summing to 86 s.", "r²SCAN single point, 4 runs (spin-polarised, light settings): from 13 s (18 atoms, 48 k-points) to 24 s (36 atoms, 24 k-points) on 16 vCPUs (Intel Xeon), summing to 68 s.", "r²SCAN relaxation, 4 runs (spin-polarised): from 11 s (9 atoms, 288 k-points, 2 steps) to 3.5 min (18 atoms, 144 k-points, 17 steps) on 16 vCPUs (Intel Xeon), summing to 5.6 min.", "r²SCAN single point with band energies, 3 runs (18 atoms, spin-polarised): from 21 s (32 k-points, bands at 11 k-points) to 60 s (144 k-points, bands at 129 k-points) on 16 vCPUs (Intel Xeon), summing to 2.0 min.", "r²SCAN+SOC single point with band energies, 2 runs (18 atoms, 32 k-points): 31 s (bands at 11 k-points) and 47 s (with a search for the band edges over many further k-points) on 16 vCPUs (Intel Xeon).", "Together these used 2.8 vCPU-hours."]}}